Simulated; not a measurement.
{"material": "amorphous SiO₂/largely crystalline HfO₂ with an oxide layer of 75% Zr and 25% Pm", "family": "dipole layers between amorphous silica and largely crystalline hafnia", "design": {"dopant": "Zr", "codopant": "Pm", "share": 25}, "added_cations_1e14_per_cm2": {"Pm": 1.81, "Zr": 5.44}, "method": "Learned potentials made this structure. NEP89 quenched the two films, and PET-MAD relaxed them, and then, with every mass set to 25 u, melted the middle of the stack at 5000 K, held it at 3200 K for 4.5 ps, cooled it to 1400 K in 9 ps and then to 100 K, and relaxed it. r²SCAN in our DFT code at 500 eV (PAW, Γ point, dipole correction) then relaxed it for up to 12 steps, towards 0.12 eV/Å. Atoms tagged 0 stayed where the potentials put them, and those tagged 2 moved as one body. The undoped stacks' and crystalline oxides' values were calculated beforehand in our DFT code, with the same PAW files. A threshold shift is the vacuum step of a blank, which is the same stack with a layer of HfO₂, less this stack's. The learned potential is poor for open 4f shells, so it melted La in place of Pm, and only the DFT relaxation tells the two apart. There Pm is trivalent, with its 4f electrons held in the core, so their levels are left out of the gap.", "check_against_measurements": "This method missed its check: for six elements, differences between mean shifts were 0.32 V off, where 0.25 was allowed and predicting no change gives 0.44. That supports a large change's direction, and not its size. The other quantities are unchecked. No measured shift was compared for Pm. No measured shift was compared for Zr.", "limits": "There is no silicon channel, gate metal or fixed charge, and the layer was put at the interface by hand. The potentials have no explicit long-range electrostatics. PET-MAD's energies favour large dipoles more than r²SCAN's do, so it probably exaggerates differences between layers. The slab's free faces can set its gap. The melt's height is fixed by an assumed volume for each oxide, which the added thickness mostly repeats.", "note": "This is one small glass. Its step scatters from glass to glass by 0.6 to 1.2 V, depending on the layer, so only the mean of many is a prediction. A state's shares are as our DFT code divides it among the atoms, and another division would give other shares.", "caution": "Some of these results are doubtful; see the notes after them.", "zero_of_the_shifts": "The blank only adds HfO₂ to HfO₂, which should shift nothing, yet its vacuum step lies 0.26 ± 0.05 V from that of the stack with no layer, for an unknown cause. So the zero of these shifts is unsure by about that much, and those from the blank were mostly more negative than the measured ones. This layer's mean shift is negative from the blank and positive from the stack with no layer, so the calculation doesn't show which way it moves a threshold.", "threshold_shift_of_all_cells_V": {"mean": -0.224, "standard_error": 0.069, "cells": 126, "mean_from_the_stack_with_no_layer": 0.037}, "r2SCAN": {"vacuum_step_hafnia_less_silica_eV": -0.569, "slab_gap_eV": 4.155, "highest_filled_state_shares": {"O": 0.94, "Si": 0.0, "Hf": 0.03, "Zr": 0.01, "Pm": 0.02}, "lowest_empty_state_shares": {"O": 0.4, "Si": 0.05, "Hf": 0.05, "Zr": 0.49, "Pm": 0.01}, "threshold_shift_V": -1.112, "largest_force_left_eV_per_angstrom": 0.063, "dopants": {"Pm": {"effective_coordination_number": 4.73, "oxygen_bond_angstrom": 2.362, "share_of_its_oxygens_on_Si": 0.45, "share_of_its_oxygens_on_Hf": 0.64}, "Zr": {"effective_coordination_number": 5.62, "oxygen_bond_angstrom": 2.094, "share_of_its_oxygens_on_Si": 0.33, "share_of_its_oxygens_on_Hf": 0.63}}, "Si_O_Si_bridges": 42, "oxygens_on_one_Si": 12, "O_O_bonds": 0}, "structure_from_the_learned_potentials": {"cell_angstrom": [10.5, 10.5, 29.0], "elements": "O O Si O O Si O Si Si O O O Si O O O O O O O O O O Si O O O O O Si Si O Si Si O O O O Si O O O O Si Si O Si Si Si O O Si Si O Si O O O Si O O O Si O Si O O Si O O O Si O O Hf O O O Hf O Hf O O O O O O Hf O O Hf O O O O O Hf O Hf O Hf O Hf O Hf Hf O Hf Hf Hf O Hf O O Hf O O Hf O Hf O Hf O O O O O O O O Hf Hf O Hf O O O O Hf O Hf O O O Zr O Zr O Pm O O O O Zr O O O O Zr Pm O O O O O Zr Zr", "tags": "10111001000001111011110001100110010111100010001010000010110100100001101012122121121112211211112112221122221222212121212211221221111211122221121211111111111111111111111", "positions_angstrom": [[6.918, 6.924, 11.195], [4.267, 9.809, 8.684], [2.638, 1.435, 11.727], [10.241, 3.243, 13.59], [1.08, 2.013, 11.672], [1.011, 0.326, 6.636], [6.202, 9.382, 6.763], [7.308, 0.059, 12.01], [4.406, 6.244, 7.105], [1.91, 1.123, 5.535], [3.037, 5.492, 7.496], [6.726, 3.792, 5.075], [10.164, 8.204, 6.524], [1.184, 6.53, 9.773], [8.59, 0.495, 12.992], [2.634, 10.465, 12.531], [9.024, 3.215, 11.424], [7.624, 4.59, 7.494], [2.114, 9.171, 10.32], [5.991, 10.235, 12.811], [3.622, 2.423, 12.518], [2.967, 1.08, 10.155], [8.337, 10.475, 7.754], [10.288, 6.881, 9.065], [7.386, 8.302, 8.802], [1.987, 4.045, 9.284], [7.878, 9.398, 11.06], [5.408, 3.419, 7.357], [9.9, 5.67, 8.059], [1.816, 9.123, 11.936], [6.304, 6.346, 12.598], [10.489, 1.35, 7.342], [3.357, 1.663, 6.062], [1.853, 5.216, 10.402], [8.288, 2.269, 6.422], [0.828, 4.645, 11.545], [3.22, 5.712, 11.11], [3.199, 5.41, 13.7], [7.812, 7.951, 10.331], [9.252, 4.658, 5.572], [2.946, 2.609, 7.342], [0.332, 9.541, 5.91], [2.419, 7.762, 12.613], [2.288, 4.052, 7.671], [7.985, 3.82, 6.103], [8.599, 2.178, 9.058], [7.828, 2.71, 10.332], [4.647, 9.438, 7.142], [2.783, 10.224, 9.253], [0.233, 6.815, 5.888], [1.908, 10.267, 7.86], [6.268, 4.406, 8.346], [8.918, 1.454, 7.66], [4.84, 5.424, 5.739], [3.46, 6.514, 12.524], [10.433, 8.205, 8.138], [0.304, 9.213, 12.436], [6.71, 3.782, 9.803], [7.622, 9.087, 7.417], [9.235, 7.182, 10.237], [4.16, 0.255, 6.289], [5.475, 5.844, 8.314], [0.15, 3.278, 12.024], [4.175, 7.852, 6.895], [10.364, 5.351, 6.527], [8.543, 8.26, 6.364], [1.026, 4.237, 6.67], [3.118, 2.217, 16.277], [4.521, 2.368, 15.479], [4.233, 2.712, 5.145], [7.127, 1.546, 11.229], [5.255, 3.833, 5.76], [8.109, 9.731, 18.452], [6.618, 0.838, 23.864], [6.679, 2.778, 19.643], [6.621, 4.337, 23.874], [1.366, 0.836, 23.865], [0.19, 0.868, 20.293], [2.662, 9.578, 23.496], [3.114, 8.346, 15.882], [6.642, 6.158, 19.825], [9.388, 2.586, 22.105], [7.929, 4.605, 19.612], [5.387, 4.429, 20.231], [5.511, 3.162, 18.022], [9.059, 7.838, 23.917], [6.666, 6.084, 21.913], [0.146, 2.571, 15.839], [0.227, 2.568, 17.893], [6.663, 9.588, 21.907], [1.36, 5.943, 19.828], [0.244, 9.482, 18.102], [5.453, 7.826, 20.337], [5.997, 0.887, 20.154], [6.667, 2.594, 21.911], [0.106, 4.223, 20.128], [1.48, 2.474, 19.614], [1.414, 6.082, 21.913], [2.665, 2.582, 23.498], [6.618, 7.839, 23.866], [9.424, 7.98, 18.574], [0.423, 7.861, 20.236], [7.914, 9.584, 23.491], [4.134, 9.58, 22.105], [0.0, 0.836, 22.391], [7.915, 2.584, 23.495], [6.359, 0.616, 16.113], [7.915, 6.085, 23.498], [2.663, 6.08, 23.5], [10.5, 7.835, 22.392], [3.808, 7.832, 23.923], [7.151, 9.358, 16.7], [3.813, 4.33, 23.925], [4.904, 7.219, 12.743], [5.249, 7.832, 22.395], [8.011, 7.675, 19.954], [4.137, 6.082, 22.112], [9.35, 4.196, 18.158], [1.366, 7.832, 23.868], [0.003, 4.335, 22.395], [10.389, 4.498, 16.232], [6.607, 9.472, 19.793], [9.059, 0.832, 23.916], [9.386, 9.586, 22.099], [5.54, 9.172, 18.124], [3.807, 0.827, 23.918], [1.417, 2.592, 21.911], [3.252, 5.678, 16.847], [3.135, 6.546, 19.151], [5.61, 4.639, 15.448], [4.008, 4.603, 18.437], [5.254, 4.334, 22.399], [2.67, 9.022, 18.316], [1.46, 9.837, 19.811], [10.425, 6.141, 18.329], [4.139, 2.584, 22.111], [1.413, 9.583, 21.909], [9.062, 4.333, 23.918], [5.248, 0.832, 22.393], [7.974, 2.474, 18.166], [1.622, 9.545, 16.578], [1.37, 4.334, 23.873], [0.502, 8.246, 15.404], [9.387, 6.085, 22.109], [6.642, 2.791, 16.337], [2.048, 2.973, 15.288], [4.109, 7.721, 17.625], [5.741, 8.02, 15.904], [1.566, 5.957, 15.494], [5.758, 4.817, 12.476], [2.948, 2.894, 17.734], [8.211, 9.216, 15.008], [0.342, 0.441, 15.412], [9.934, 9.555, 14.269], [8.165, 7.415, 17.089], [7.829, 4.609, 16.759], [5.611, 6.137, 18.036], [6.462, 2.696, 13.998], [8.272, 2.406, 13.497], [4.698, 10.132, 14.662], [7.255, 6.441, 13.898], [2.595, 4.205, 19.832], [2.657, 0.895, 19.69], [2.896, 0.604, 16.238], [8.631, 2.278, 15.422], [4.642, 3.767, 13.79], [6.835, 6.199, 15.905]]}, "structure_after_r2SCAN": {"cell_angstrom": [10.5, 10.5, 29.0], "elements": "O O Si O O Si O Si Si O O O Si O O O O O O O O O O Si O O O O O Si Si O Si Si O O O O Si O O O O Si Si O Si Si Si O O Si Si O Si O O O Si O O O Si O Si O O Si O O O Si O O Hf O O O Hf O Hf O O O O O O Hf O O Hf O O O O O Hf O Hf O Hf O Hf O Hf Hf O Hf Hf Hf O Hf O O Hf O O Hf O Hf O Hf O O O O O O O O Hf Hf O Hf O O O O Hf O Hf O O O Zr O Zr O Pm O O O O Zr O O O O Zr Pm O O O O O Zr Zr", "tags": "10111001000001111011110001100110010111100010001010000010110100100001101012122121121112211211112112221122221222212121212211221221111211122221121211111111111111111111111", "positions_angstrom": [[6.831, 6.846, 11.058], [4.267, 9.809, 8.684], [2.496, 1.459, 11.644], [10.118, 3.241, 13.476], [0.924, 1.986, 11.531], [1.011, 0.326, 6.636], [6.202, 9.382, 6.763], [7.112, 0.052, 11.954], [4.406, 6.244, 7.105], [1.91, 1.123, 5.535], [3.037, 5.492, 7.496], [6.726, 3.792, 5.075], [10.164, 8.204, 6.524], [1.182, 6.531, 9.743], [8.391, 0.54, 12.906], [2.492, 10.499, 12.473], [8.901, 3.212, 11.36], [7.624, 4.59, 7.494], [2.107, 9.154, 10.26], [5.761, 10.299, 12.709], [3.43, 2.503, 12.392], [2.907, 1.092, 10.101], [8.337, 10.475, 7.754], [10.288, 6.881, 9.065], [7.386, 8.302, 8.802], [1.959, 4.024, 9.266], [7.743, 9.328, 11.114], [5.408, 3.419, 7.357], [9.9, 5.67, 8.059], [1.698, 9.157, 11.843], [6.126, 6.36, 12.446], [10.489, 1.35, 7.342], [3.357, 1.663, 6.062], [1.797, 5.195, 10.373], [8.288, 2.269, 6.422], [0.721, 4.631, 11.468], [3.148, 5.72, 11.061], [3.005, 5.523, 13.625], [7.772, 7.919, 10.323], [9.252, 4.658, 5.572], [2.946, 2.609, 7.342], [0.332, 9.541, 5.91], [2.25, 7.794, 12.544], [2.288, 4.052, 7.671], [7.985, 3.82, 6.103], [8.599, 2.178, 9.058], [7.738, 2.67, 10.286], [4.647, 9.438, 7.142], [2.781, 10.222, 9.236], [0.233, 6.815, 5.888], [1.908, 10.267, 7.86], [6.268, 4.406, 8.346], [8.918, 1.454, 7.66], [4.84, 5.424, 5.739], [3.333, 6.585, 12.438], [10.433, 8.205, 8.138], [0.154, 9.264, 12.208], [6.66, 3.776, 9.788], [7.622, 9.087, 7.417], [9.219, 7.182, 10.23], [4.16, 0.255, 6.289], [5.475, 5.844, 8.314], [0.025, 3.261, 11.919], [4.175, 7.852, 6.895], [10.364, 5.351, 6.527], [8.543, 8.26, 6.364], [1.026, 4.237, 6.67], [2.957, 2.288, 16.03], [4.379, 2.38, 15.258], [4.233, 2.712, 5.145], [6.986, 1.488, 11.079], [5.255, 3.833, 5.76], [7.86, 9.878, 18.176], [6.305, 1.015, 23.562], [6.406, 2.952, 19.38], [6.308, 4.514, 23.572], [1.054, 1.013, 23.563], [-0.115, 1.028, 19.991], [2.35, 9.755, 23.194], [2.931, 8.511, 15.638], [6.374, 6.341, 19.54], [9.075, 2.763, 21.803], [7.649, 4.799, 19.278], [5.101, 4.616, 19.939], [5.267, 3.302, 17.763], [8.747, 8.015, 23.615], [6.353, 6.261, 21.61], [0.016, 2.687, 15.61], [-0.025, 2.721, 17.654], [6.35, 9.765, 21.605], [1.096, 6.1, 19.532], [-0.023, 9.622, 17.81], [5.15, 8.006, 20.013], [5.702, 1.058, 19.856], [6.354, 2.771, 21.608], [-0.188, 4.396, 19.842], [1.19, 2.627, 19.363], [1.102, 6.259, 21.61], [2.352, 2.759, 23.196], [6.306, 8.016, 23.564], [9.153, 8.133, 18.341], [0.128, 8.025, 19.948], [7.601, 9.761, 23.189], [3.822, 9.757, 21.803], [-0.312, 1.013, 22.089], [7.602, 2.761, 23.193], [6.206, 0.692, 15.789], [7.602, 6.262, 23.196], [2.351, 6.256, 23.198], [10.187, 8.012, 22.09], [3.495, 8.009, 23.62], [6.942, 9.453, 16.416], [3.5, 4.507, 23.622], [4.77, 7.307, 12.577], [4.936, 8.009, 22.093], [7.734, 7.856, 19.722], [3.824, 6.259, 21.81], [9.113, 4.348, 17.876], [1.054, 8.008, 23.566], [-0.309, 4.512, 22.093], [10.254, 4.623, 15.95], [6.326, 9.652, 19.489], [8.746, 1.009, 23.614], [9.073, 9.763, 21.797], [5.291, 9.334, 17.807], [3.494, 1.004, 23.616], [1.104, 2.769, 21.609], [2.945, 5.86, 16.628], [2.888, 6.693, 18.918], [5.281, 4.751, 15.322], [3.739, 4.74, 18.15], [4.941, 4.511, 22.097], [2.403, 9.146, 18.081], [1.161, 9.999, 19.528], [10.17, 6.3, 18.033], [3.827, 2.761, 21.809], [1.1, 9.76, 21.606], [8.75, 4.51, 23.616], [4.936, 1.009, 22.09], [7.726, 2.598, 17.947], [1.398, 9.658, 16.328], [1.057, 4.512, 23.571], [0.339, 8.304, 15.158], [9.074, 6.262, 21.806], [6.446, 2.88, 16.134], [1.919, 3.017, 14.997], [3.852, 7.864, 17.408], [5.523, 8.182, 15.587], [1.326, 6.131, 15.242], [5.497, 4.876, 12.319], [2.734, 3.014, 17.449], [8.076, 9.179, 14.793], [0.163, 0.52, 15.156], [9.754, 9.621, 14.032], [7.852, 7.485, 16.924], [7.627, 4.7, 16.445], [5.35, 6.279, 17.743], [6.336, 2.916, 13.85], [8.114, 2.463, 13.413], [4.459, 10.17, 14.544], [7.068, 6.452, 13.744], [2.3, 4.36, 19.525], [2.359, 1.05, 19.396], [2.718, 0.683, 16.024], [8.487, 2.35, 15.306], [4.409, 3.853, 13.67], [6.551, 6.293, 15.726]]}, "notes_on_the_results": {"known_limit": "Where our DFT code holds a lanthanide's 4f shell in the core, it uses pslibrary's PAW files with an added f projector. That projector was set by agreement with VASP, so a repeat in VASP isn't wholly independent. "}, "run_times": ["melt and quench of 2 cells with the learned potential PET-MAD, 64 runs (167 atoms): 2,367 to 5,759 s each on 4 vCPUs (AMD EPYC, Intel Xeon).", "r²SCAN relaxation in our DFT code, 127 runs (167 atoms): 127 to 958 s each on 16 vCPUs (AMD EPYC, Intel Xeon).", "HSE06 single point in our DFT code, 4 runs (167 atoms): 510 to 1,216 s each on 16 vCPUs (AMD EPYC, Intel Xeon)."]}